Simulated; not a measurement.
{"material": "amorphous SiO₂/largely crystalline HfO₂ with an oxide layer of 50% Ba and 50% Te", "family": "dipole layers between amorphous silica and largely crystalline hafnia", "design": {"dopant": "Te", "codopant": "Ba", "share": 50}, "added_cations_1e14_per_cm2": {"Ba": 3.63, "Te": 3.63}, "method": "Learned potentials made this structure. NEP89 quenched the two films, and PET-MAD relaxed them, and then, with every mass set to 25 u, melted the middle of the stack at 5000 K, held it at 3200 K for 4.5 ps, cooled it to 1400 K in 9 ps and then to 100 K, and relaxed it. r²SCAN at 500 eV (PAW, Γ point, dipole correction) then relaxed it for up to 12 steps, towards 0.12 eV/Å. Atoms tagged 0 stayed where the potentials put them, and those tagged 2 moved as one body. The undoped stacks' and crystalline oxides' values were calculated beforehand in the DFT code, with the same PAW files. A threshold shift is the vacuum step of a blank, which is the same stack with a layer of HfO₂, less this stack's.", "check_against_measurements": "This method missed its check: for six elements, differences between mean shifts were 0.32 V off, where 0.25 was allowed and predicting no change gives 0.44. That supports a large change's direction, and not its size. The other quantities are unchecked. No measured shift was compared for Ba. No measured shift was compared for Te.", "limits": "There is no silicon channel, gate metal or fixed charge, and the layer was put at the interface by hand. The potentials have no explicit long-range electrostatics. PET-MAD's energies favour large dipoles more than r²SCAN's do, so it probably exaggerates differences between layers. The slab's free faces can set its gap. The melt's height is fixed by an assumed volume for each oxide, which the added thickness mostly repeats.", "note": "This is one small glass. Its step scatters from glass to glass by 0.6 to 1.2 V, depending on the layer, so only the mean of many is a prediction. A state's shares are as the DFT code divides it among the atoms, and another division would give other shares.", "zero_of_the_shifts": "The blank only adds HfO₂ to HfO₂, which should shift nothing, yet its vacuum step lies 0.26 ± 0.05 V from that of the stack with no layer, for an unknown cause. So the zero of these shifts is unsure by about that much, and those from the blank were mostly more negative than the measured ones.", "threshold_shift_of_all_cells_V": {"mean": -1.042, "standard_error": 0.08, "cells": 127, "mean_from_the_stack_with_no_layer": -0.766}, "r2SCAN": {"vacuum_step_hafnia_less_silica_eV": 0.077, "slab_gap_eV": 3.228, "highest_filled_state_shares": {"Si": 0.02, "O": 0.79, "Hf": 0.02, "Te": 0.16, "Ba": 0.0}, "lowest_empty_state_shares": {"Si": 0.01, "O": 0.46, "Hf": 0.05, "Te": 0.44, "Ba": 0.04}, "threshold_shift_V": -1.994, "largest_force_left_eV_per_angstrom": 0.079, "dopants": {"Ba": {"effective_coordination_number": 6.61, "oxygen_bond_angstrom": 2.755, "share_of_its_oxygens_on_Si": 0.54, "share_of_its_oxygens_on_Hf": 0.39}, "Te": {"effective_coordination_number": 2.95, "oxygen_bond_angstrom": 1.903, "share_of_its_oxygens_on_Si": 0.25, "share_of_its_oxygens_on_Hf": 0.58}}, "Si_O_Si_bridges": 44, "oxygens_on_one_Si": 8, "O_O_bonds": 0}, "structure_from_the_learned_potentials": {"cell_angstrom": [10.5, 10.5, 30.0], "elements": "Si Si O O Si O Si O O O O O Si O O O Si O O O O Si O O Si O O O O O Si O O O O O O Si O O Si O O O Si O O O O O O Si O Si O O O Si O Si Si O Si Si Si Si Si O Si O Si O O O O Hf O Hf O O Hf O O Hf Hf Hf O Hf Hf O Hf O O O O O O O O Hf Hf O O O Hf Hf O Hf O O O O O Hf O O Hf Hf O O O Hf O O O O O Hf O O O Hf Hf O O O O Hf Hf Hf O O O O O O O Te O O O O Te O Te Te Ba O O O Ba Ba O Ba", "tags": "11101100101010010100111100111001100011101110011100100000011110100000011022212222111112112111122221212221221222112112221111211121112221221121212111111111111111111111", "positions_angstrom": [[1.432, 7.266, 12.295], [2.083, 4.979, 10.478], [9.046, 7.293, 10.319], [8.092, 8.083, 7.874], [0.278, 3.043, 9.141], [9.19, 2.052, 15.037], [3.524, 4.917, 7.9], [3.116, 3.634, 6.955], [1.532, 9.795, 10.076], [4.098, 6.416, 5.408], [4.613, 5.496, 12.629], [0.769, 2.7, 5.979], [0.482, 9.882, 11.36], [2.774, 8.664, 6.378], [2.64, 6.227, 7.541], [5.976, 0.829, 11.729], [5.498, 5.743, 6.04], [0.765, 4.479, 9.692], [1.29, 6.825, 5.452], [4.812, 10.078, 5.972], [3.996, 9.125, 10.936], [5.985, 6.38, 12.71], [1.842, 6.503, 10.921], [3.415, 1.066, 10.708], [6.309, 0.128, 6.166], [5.06, 5.32, 7.546], [5.409, 7.936, 12.7], [2.41, 4.166, 11.868], [3.349, 4.71, 9.493], [6.863, 2.955, 7.609], [2.055, 2.389, 6.935], [5.338, 2.137, 9.531], [3.388, 3.688, 14.227], [10.346, 6.828, 7.793], [1.585, 2.335, 8.493], [8.13, 5.674, 8.887], [9.486, 10.247, 10.702], [7.115, 0.995, 12.965], [6.685, 2.184, 14.008], [6.619, 6.899, 5.984], [8.99, 1.312, 10.734], [7.831, 1.393, 9.62], [6.893, 6.136, 13.97], [3.594, 10.123, 8.407], [2.75, 7.057, 6.147], [8.825, 4.597, 11.42], [6.762, 6.334, 11.228], [7.443, 10.016, 13.392], [6.418, 1.572, 5.407], [9.166, 7.465, 5.552], [8.413, 1.682, 12.185], [3.431, 10.082, 6.801], [10.021, 4.987, 6.042], [7.791, 7.989, 6.267], [2.642, 0.963, 6.437], [6.151, 4.342, 5.433], [6.517, 0.387, 7.751], [3.824, 4.116, 12.721], [0.346, 8.386, 11.97], [3.1, 10.139, 9.986], [4.836, 1.753, 11.028], [9.66, 3.036, 7.962], [8.194, 5.733, 10.591], [9.029, 7.041, 8.713], [10.364, 6.546, 6.182], [6.956, 3.012, 5.976], [6.589, 1.735, 8.637], [8.534, 3.008, 5.58], [9.867, 3.431, 6.387], [0.752, 6.214, 13.354], [4.036, 8.86, 12.612], [7.341, 9.453, 5.714], [5.878, 7.414, 24.587], [8.27, 9.163, 22.58], [3.07, 0.413, 24.535], [1.626, 0.669, 17.577], [5.549, 2.164, 22.776], [9.687, 0.41, 23.065], [5.878, 0.414, 24.587], [3.021, 9.165, 22.578], [8.183, 5.7, 20.332], [4.343, 3.886, 20.809], [4.567, 1.978, 19.045], [3.122, 2.262, 20.367], [0.185, 3.787, 19.405], [7.022, 9.163, 24.165], [2.228, 9.247, 16.744], [8.075, 2.042, 20.402], [4.436, 7.414, 23.06], [6.887, 7.332, 20.704], [3.085, 9.129, 20.403], [4.65, 9.25, 19.172], [7.24, 8.884, 18.695], [5.549, 5.663, 22.775], [3.02, 2.165, 22.578], [0.628, 0.41, 24.591], [3.02, 5.667, 22.578], [1.816, 4.181, 20.476], [8.318, 3.915, 24.539], [5.609, 3.898, 18.972], [1.774, 5.661, 24.165], [5.878, 3.915, 24.589], [0.299, 9.162, 22.777], [4.484, 0.211, 16.821], [7.023, 5.663, 24.166], [1.773, 2.161, 24.165], [9.783, 5.475, 18.947], [7.023, 2.163, 24.166], [0.628, 3.912, 24.593], [3.069, 3.914, 24.534], [6.882, 5.69, 18.72], [4.314, 7.402, 20.944], [8.27, 2.165, 22.581], [5.654, 7.374, 19.067], [1.973, 7.343, 19.925], [3.07, 7.414, 24.536], [9.686, 7.411, 23.066], [4.437, 3.915, 23.061], [3.772, 0.462, 21.038], [9.401, 2.344, 18.831], [7.027, 3.869, 20.477], [3.061, 5.786, 20.455], [0.298, 5.662, 22.779], [7.566, 3.52, 16.335], [9.934, 7.316, 15.812], [4.355, 5.674, 18.923], [0.298, 2.162, 22.78], [5.949, 0.294, 18.466], [5.192, 7.927, 16.967], [9.379, 7.551, 20.803], [0.63, 7.411, 24.59], [1.775, 9.16, 24.164], [9.686, 3.911, 23.066], [4.104, 10.066, 13.627], [8.319, 7.414, 24.54], [8.319, 0.412, 24.538], [9.286, 0.322, 20.906], [7.982, 9.145, 20.571], [4.438, 0.415, 23.062], [8.547, 1.71, 17.027], [5.548, 9.164, 22.775], [1.76, 10.068, 19.26], [8.27, 5.666, 22.58], [6.972, 2.186, 18.521], [10.275, 0.516, 17.113], [6.79, 0.397, 20.378], [4.64, 3.621, 16.953], [3.961, 9.048, 15.973], [9.503, 3.814, 20.981], [1.682, 2.274, 18.865], [10.268, 2.217, 10.408], [10.266, 4.48, 15.282], [8.084, 3.562, 14.546], [0.915, 0.411, 12.445], [4.215, 2.395, 15.637], [0.697, 6.076, 15.282], [0.087, 8.061, 18.438], [2.768, 7.878, 12.965], [4.716, 3.005, 11.994], [2.415, 1.91, 16.05], [7.532, 8.349, 15.332], [7.004, 9.0, 10.726], [7.261, 0.262, 16.876], [0.863, 2.459, 13.602]]}, "structure_after_r2SCAN": {"cell_angstrom": [10.5, 10.5, 30.0], "elements": "Si Si O O Si O Si O O O O O Si O O O Si O O O O Si O O Si O O O O O Si O O O O O O Si O O Si O O O Si O O O O O O Si O Si O O O Si O Si Si O Si Si Si Si Si O Si O Si O O O O Hf O Hf O O Hf O O Hf Hf Hf O Hf Hf O Hf O O O O O O O O Hf Hf O O O Hf Hf O Hf O O O O O Hf O O Hf Hf O O O Hf O O O O O Hf O O O Hf Hf O O O O Hf Hf Hf O O O O O O O Te O O O O Te O Te Te Ba O O O Ba Ba O Ba", "tags": "11101100101010010100111100111001100011101110011100100000011110100000011022212222111112112111122221212221221222112112221111211121112221221121212111111111111111111111", "positions_angstrom": [[1.362, 7.293, 12.24], [1.996, 5.057, 10.385], [9.049, 7.282, 10.321], [8.092, 8.083, 7.874], [0.276, 3.057, 9.124], [8.917, 2.178, 14.927], [3.524, 4.917, 7.9], [3.116, 3.634, 6.955], [1.515, 9.765, 10.083], [4.098, 6.416, 5.408], [4.463, 5.498, 12.457], [0.769, 2.7, 5.979], [0.476, 9.936, 11.374], [2.774, 8.664, 6.378], [2.64, 6.227, 7.541], [5.928, 0.869, 11.629], [5.498, 5.743, 6.04], [0.715, 4.544, 9.554], [1.29, 6.825, 5.452], [4.812, 10.078, 5.972], [4.014, 9.11, 10.862], [5.871, 6.303, 12.624], [1.728, 6.573, 10.824], [3.356, 1.059, 10.658], [6.309, 0.128, 6.166], [5.06, 5.32, 7.546], [5.385, 7.884, 12.637], [2.246, 4.197, 11.744], [3.319, 4.75, 9.486], [6.863, 2.955, 7.609], [2.055, 2.389, 6.935], [5.291, 2.139, 9.462], [3.146, 3.712, 14.062], [10.346, 6.828, 7.793], [1.585, 2.335, 8.493], [8.13, 5.674, 8.887], [9.49, 10.292, 10.684], [7.017, 1.049, 12.901], [6.493, 2.258, 13.861], [6.619, 6.899, 5.984], [8.98, 1.345, 10.724], [7.835, 1.432, 9.604], [6.686, 5.992, 13.931], [3.594, 10.123, 8.407], [2.75, 7.057, 6.147], [8.872, 4.613, 11.41], [6.746, 6.278, 11.2], [7.345, 10.063, 13.308], [6.418, 1.572, 5.407], [9.166, 7.465, 5.552], [8.362, 1.714, 12.155], [3.431, 10.082, 6.801], [10.021, 4.987, 6.042], [7.791, 7.989, 6.267], [2.642, 0.963, 6.437], [6.151, 4.342, 5.433], [6.517, 0.387, 7.751], [3.653, 4.126, 12.587], [0.291, 8.455, 12.01], [3.076, 10.122, 9.965], [4.764, 1.767, 10.953], [9.66, 3.036, 7.962], [8.201, 5.729, 10.586], [9.029, 7.041, 8.713], [10.364, 6.546, 6.182], [6.956, 3.012, 5.976], [6.589, 1.735, 8.637], [8.534, 3.008, 5.58], [9.867, 3.431, 6.387], [0.719, 6.228, 13.296], [4.027, 8.825, 12.521], [7.341, 9.453, 5.714], [5.268, 7.432, 24.268], [7.66, 9.181, 22.261], [2.46, 0.431, 24.216], [1.072, 0.701, 17.292], [4.938, 2.182, 22.458], [9.077, 0.428, 22.747], [5.267, 0.432, 24.269], [2.41, 9.183, 22.259], [7.611, 5.727, 20.017], [3.742, 3.891, 20.487], [3.963, 1.978, 18.708], [2.532, 2.271, 20.042], [-0.4, 3.836, 19.088], [6.411, 9.181, 23.846], [1.664, 9.255, 16.566], [7.493, 2.055, 20.106], [3.826, 7.432, 22.742], [6.288, 7.359, 20.393], [2.521, 9.165, 20.102], [4.081, 9.252, 18.87], [6.658, 8.893, 18.354], [4.938, 5.681, 22.456], [2.41, 2.183, 22.26], [0.018, 0.428, 24.272], [2.41, 5.685, 22.26], [1.219, 4.21, 20.164], [7.708, 3.933, 24.221], [5.037, 3.917, 18.686], [1.163, 5.679, 23.847], [5.267, 3.933, 24.27], [-0.312, 9.18, 22.459], [3.939, 0.144, 16.542], [6.412, 5.681, 23.847], [1.163, 2.179, 23.847], [9.204, 5.52, 18.632], [6.412, 2.181, 23.847], [0.018, 3.93, 24.275], [2.458, 3.932, 24.215], [6.297, 5.708, 18.418], [3.721, 7.408, 20.625], [7.659, 2.183, 22.262], [5.048, 7.365, 18.779], [1.409, 7.383, 19.579], [2.459, 7.432, 24.218], [9.075, 7.429, 22.747], [3.826, 3.933, 22.743], [3.228, 0.484, 20.72], [8.842, 2.356, 18.557], [6.446, 3.887, 20.173], [2.454, 5.806, 20.14], [-0.313, 5.68, 22.46], [7.214, 3.631, 16.153], [9.545, 7.4, 15.519], [3.755, 5.674, 18.609], [-0.313, 2.18, 22.462], [5.379, 0.306, 18.166], [4.593, 7.892, 16.67], [8.782, 7.564, 20.5], [0.019, 7.429, 24.272], [1.164, 9.178, 23.846], [9.075, 3.929, 22.748], [4.133, 10.026, 13.532], [7.708, 7.432, 24.221], [7.709, 0.43, 24.219], [8.695, 0.331, 20.583], [7.375, 9.162, 20.264], [3.827, 0.433, 22.744], [8.035, 1.714, 16.784], [4.938, 9.182, 22.456], [1.201, 10.168, 19.012], [7.659, 5.684, 22.262], [6.402, 2.187, 18.235], [9.715, 0.452, 16.896], [6.199, 0.403, 20.076], [4.199, 3.633, 16.67], [3.358, 9.012, 15.727], [8.914, 3.854, 20.657], [1.098, 2.327, 18.527], [10.256, 2.27, 10.414], [10.005, 4.604, 15.16], [7.828, 3.695, 14.415], [0.91, 0.506, 12.414], [3.807, 2.347, 15.416], [0.4, 6.206, 15.217], [-0.493, 8.176, 18.191], [2.736, 7.879, 12.844], [4.58, 3.029, 11.889], [1.985, 1.922, 15.767], [7.066, 8.406, 15.292], [7.03, 9.001, 10.801], [6.703, 0.308, 16.568], [0.507, 2.688, 13.388]]}, "run_times": ["melt and quench of 2 cells with the learned potential PET-MAD, 64 runs (164 atoms): 2,436 to 5,922 s each on 4 vCPUs (AMD EPYC, Intel Xeon).", "r²SCAN relaxation, 127 runs (164 atoms): 134 to 1,048 s each on 16 vCPUs (AMD EPYC, Intel Xeon).", "HSE06 single point, 4 runs (164 atoms): 400 to 877 s each on 16 vCPUs (AMD EPYC, Intel Xeon)."]}